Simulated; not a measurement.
{"title": "SiH₂Cl₂(g) → SiHCl₂* + H*, at the two atoms of one dimer (bare Si and bare Si) on Si₀.₂₅Ge₀.₇₅(001)-2×1, strained to the lattice of Si (−3.0%)", "sort": "dissociative adsorption", "process": "epitaxy on Si₀.₂₅Ge₀.₇₅ from the vapour, or its doping, pretreatment or contamination", "equation": "SiH₂Cl₂(g) → SiHCl₂* + H*", "surface": "Si₀.₂₅Ge₀.₇₅(001)-2×1, strained to the lattice of Si (−3.0%): rows of dimers, eight to a cell. It is clean. The site is the two atoms of one dimer (Si and Si), which are bare. In the equation, * marks a group on the surface.", "molecules": ["dichlorosilane"], "series": [{"series": "dissociative adsorption, as the crystal changes (reaction: SiH₂Cl₂(g) → SiHCl₂* + H*; face: (001)-2×1; cover of the other sites: none; strain: that of growth on Si; at the two atoms of one dimer (bare Si and bare Si))", "what_changes": "the crystal", "here": "Si₀.₂₅Ge₀.₇₅"}, {"series": "dissociative adsorption, as the strain changes (reaction: SiH₂Cl₂(g) → SiHCl₂* + H*; crystal: Si₀.₂₅Ge₀.₇₅; face: (001)-2×1; cover of the other sites: none; at the two atoms of one dimer (bare Si and bare Si))", "what_changes": "the strain", "here": "that of growth on Si"}, {"series": "dissociative adsorption, as the reaction changes (crystal: Si₀.₂₅Ge₀.₇₅; face: (001)-2×1; cover of the other sites: none; strain: that of growth on Si; at the two atoms of one dimer (bare Si and bare Si))", "what_changes": "the reaction", "here": "SiH₂Cl₂(g) → SiHCl₂* + H*"}], "method": {"slab": "The slab has 7 atomic layers, and was built, before its strain, at the weighted mean of the r²SCAN+rVV10 lattice constants of Si and Ge. Its atoms are in one fixed random arrangement, apart from the site's, and other arrangements would give other values. Its lowest two layers are held, as is the underside's ending of H. The top's reconstruction and cover were chosen, and weren't tested against others. For this record DFT relaxed all but the 64 held atoms of the slab's 144 (Ge₈₃Si₂₉H₃₂), in a periodic cell of 15.37 by 15.37 Å at 90° (2.36 nm²) that is 25 Å high.", "dft": "Plane-wave PAW DFT in our DFT code, with a cutoff of 510 eV (around which the plane waves fade out), the single k-point (0.25, 0.25), Gaussian smearing of 0.02 eV and a dipole correction. Each gas is one molecule in a box, at the same cutoff. Structures were converged on r²SCAN+rVV10's own forces, to 0.03 eV/Å unless a doubt says otherwise, by our optimiser, in which a learned potential only chooses the next point. Each energy is then a single point with a search for lower electronic states, magnetic ones included. The values in HSE06-D3(BJ), rev-vdW-DF2 and RPBE are such single points on r²SCAN+rVV10's structures, and not those methods' own minima or saddles. RPBE has no dispersion term, so can put a state that dispersion binds, as it does a large adsorbed molecule, far too high.", "search": "Paths were searched with the potential PET-MAD (PET-MAD-S 1.6, learned from r²SCAN without spin), with D3(BJ) added. From 2 choices of reacting atoms it relaxed 210 poses with the bonds half made, tried to climb from 29 of them to saddles, and drove the bonds from 20 other starts, and found 14 paths, repeats included. Some of those tries were on this slab with its other bare atoms of group IV capped by H, since the potential can let them catch the fragments. A saddle from there was only a first guess on the bare slab. 2 of the lowest paths were then tried in DFT. The record gives one that runs downhill from the gas if there is one, and otherwise the lowest, preferring those without side reactions. Each saddle has a negative curvature in DFT, and was followed down on both sides. A lower path, or another reaction altogether, may exist. Any barrier between the gas and the path's start wasn't searched for in DFT.", "zero_point_terms": "They are harmonic, from the vibrations of 11 atoms at and around the reacting bonds, with all the others held. Each is for r²SCAN+rVV10's own states, and needn't suit a method whose value is between others.", "warnings": "The optimiser's points go through the program's interface for dynamics, which can warn of a trajectory's energy whenever the search jumps to an unrelated structure. A real change of electronic state at a given structure shows against its single point, and is then listed as a doubt."}, "known_errors": ["This sort of step missed our check against measurements. Against 3 measured activation energies of hydrides' and HCl's sticking on Si(001) and Ge(001), with zero-point terms added and the lowest of our mechanisms for each, r²SCAN+rVV10 was off by 0.33 eV on average (98% of their mean size), and too low in each. On the same structures the error was 0.26 eV (77%) in HSE06-D3(BJ), 0.21 eV (62%) in rev-vdW-DF2, 0.19 eV (57%) in RPBE. An apparent activation energy of sticking is only a rough measure of the saddle's energy from the gas.", "In 94 random steps of this kind, a second search with two to four times the tries found a path more than 0.1 eV lower, or one with no barrier, in 6, where barriers averaged 1.0 eV. Six slower ones hadn't ended, and neither search can find a mechanism that wasn't among its routes.", "On our structures, mostly of non-metals, VASP's single points repeated 133 of r²SCAN+rVV10's barriers to 0.008 eV on average (1% of their mean size), and 159 reaction energies to 0.012 eV (1%). A finer k-mesh moved such values by under 0.01 eV on average (under 1%), and by 0.17 eV at most.", "Energies are electronic ones, extrapolated to no smearing, with no zero-point, thermal or entropy terms and no spin–orbit coupling. They hold for this slab and coverage, and the slab's size wasn't varied for this case."], "doubts": ["Some of these results are doubtful; see the notes after them."], "reacting_bonds": {"site_and_mechanism": "SiHCl₂ goes to a surface Si atom and H to the other", "bonds_to_form": ["Si145–Si12", "H148–Si11"], "bonds_to_break": ["Si145–H148"]}, "outcome": "One saddle was found on the path.", "values": [{"quantity": "barrier", "definition": "The energy of the saddle less that of intermediate 1.", "eV": {"r²SCAN+rVV10": 0.18, "HSE06-D3(BJ)": 0.2, "rev-vdW-DF2": 0.25, "RPBE": 0.29}, "agreement": "The slab's 3 methods with dispersion span 0.07 eV, or 39% of r²SCAN+rVV10's value.", "zero_point_term_to_add_eV": {"r²SCAN+rVV10": -0.01}}, {"quantity": "saddle's energy from the gas", "definition": "The energy of the saddle less that of the reactants apart. It's negative where the saddle lies below the gas's level.", "eV": {"r²SCAN+rVV10": -0.2, "HSE06-D3(BJ)": -0.33, "rev-vdW-DF2": -0.08, "RPBE": 0.45}, "agreement": "The slab's 3 methods with dispersion agree on the sign, and span 0.25 eV, or 125% of r²SCAN+rVV10's value. RPBE, without dispersion, has the opposite sign to r²SCAN+rVV10.", "zero_point_term_to_add_eV": {"r²SCAN+rVV10": -0.01}}, {"quantity": "reverse barrier", "definition": "The energy of the saddle less that of the path's end.", "eV": {"r²SCAN+rVV10": 2.13, "HSE06-D3(BJ)": 2.12, "rev-vdW-DF2": 1.97, "RPBE": 1.98}, "agreement": "The slab's 3 methods with dispersion span 0.16 eV, or 8% of r²SCAN+rVV10's value.", "zero_point_term_to_add_eV": {"r²SCAN+rVV10": -0.03}}, {"quantity": "largest rise", "definition": "Each method's own largest rise from one state to a later one, between the reactants and the products, among the states that it calculated. In r²SCAN+rVV10 it's from intermediate 1 to the saddle.", "eV": {"r²SCAN+rVV10": 0.18, "HSE06-D3(BJ)": 0.2, "rev-vdW-DF2": 0.25, "RPBE": 0.45}, "agreement": "The slab's 3 methods with dispersion span 0.07 eV, or 39% of r²SCAN+rVV10's value.", "zero_point_term_to_add_eV": {"r²SCAN+rVV10": -0.01}}, {"quantity": "adsorption energy", "definition": "The energy of intermediate 1 less that of the reactants apart. It's negative where the gas binds, before it reacts. Only places near the reacting sites were searched.", "eV": {"r²SCAN+rVV10": -0.38, "HSE06-D3(BJ)": -0.53, "rev-vdW-DF2": -0.33, "RPBE": 0.16}, "agreement": "The slab's 3 methods with dispersion agree on the sign, and span 0.20 eV, or 53% of r²SCAN+rVV10's value. RPBE, without dispersion, has the opposite sign to r²SCAN+rVV10.", "zero_point_term_to_add_eV": {"r²SCAN+rVV10": 0.0}}, {"quantity": "reaction energy", "definition": "The energy of the path's end less that of the reactants apart. It's negative where the step releases energy. The product is the minimum in which this path ends, and may not be the lowest.", "eV": {"r²SCAN+rVV10": -2.33, "HSE06-D3(BJ)": -2.45, "rev-vdW-DF2": -2.05, "RPBE": -1.53}, "agreement": "The slab's 3 methods with dispersion agree on the sign, and span 0.40 eV, or 17% of r²SCAN+rVV10's value. RPBE, without dispersion, has the same sign as r²SCAN+rVV10.", "zero_point_term_to_add_eV": {"r²SCAN+rVV10": 0.02}}, {"quantity": "reaction energy to the lowest product found", "definition": "The same equation's energy, to the lowest product of a separate search over sites and conformers, which a learned potential proposed and DFT relaxed. No path to that product was calculated. This case's series take this value. Its route or site, before it relaxed: SiHCl₂ goes to a surface Si atom and H to the other. In it Si11 is bonded to H148, Ge23, Si12 and Ge27; Si12 is bonded to Si145, Ge28, Ge24 and Si11; Si145 is bonded to H149, Cl146, Cl147 and Si12; H148 is bonded to Si11. It's the lower of the two in r²SCAN+rVV10, but in RPBE the product of the plain reaction energy lies lower.", "eV": {"r²SCAN+rVV10": -2.41, "HSE06-D3(BJ)": -2.55, "rev-vdW-DF2": -2.13, "RPBE": -1.46}, "agreement": "The slab's 3 methods with dispersion agree on the sign, and span 0.42 eV, or 17% of r²SCAN+rVV10's value. RPBE, without dispersion, has the same sign as r²SCAN+rVV10."}], "rate_constants": {"about": "log₁₀ of rates in s⁻¹ over one saddle at one site, by harmonic transition-state theory. Each takes its method's energies, and r²SCAN+rVV10's quantum vibrations of the atoms that the zero-point terms cover, with those under 50 cm⁻¹ raised to that. The spread is that of the methods with dispersion. It isn't the whole error, since tunnelling, other paths, anharmonic motion and the other atoms' entropy are left out. None is given where a barrier is too low for the theory, or from a molecule that the method binds by under 3kT. They haven't been checked against measurements, and aren't rates of growth or etching.", "tables": [{"of": "From the gas over the saddle. It's for a free site and an ideal gas at 1 Torr, and holds while adsorbed molecules mostly desorb again. None is given where they would mostly fill the site.", "rates": [{"celsius": 300, "log10_per_second": {"r²SCAN+rVV10": 2.4, "HSE06-D3(BJ)": 3.5, "rev-vdW-DF2": 1.3, "RPBE": -3.3}, "spread_in_decades": 2.2}, {"celsius": 400, "log10_per_second": {"r²SCAN+rVV10": 2.2, "HSE06-D3(BJ)": 3.2, "rev-vdW-DF2": 1.3, "RPBE": -2.6}, "spread_in_decades": 1.9}, {"celsius": 500, "log10_per_second": {"r²SCAN+rVV10": 2.1, "HSE06-D3(BJ)": 3.0, "rev-vdW-DF2": 1.3, "RPBE": -2.1}, "spread_in_decades": 1.7}]}, {"of": "From intermediate 1 over the saddle. The molecule can desorb instead, so this doesn't rank gases by how readily they react.", "rates": [{"celsius": 300, "log10_per_second": {"r²SCAN+rVV10": 10.4, "HSE06-D3(BJ)": 10.3, "rev-vdW-DF2": 9.9, "RPBE": null}, "spread_in_decades": 0.5}, {"celsius": 400, "log10_per_second": {"r²SCAN+rVV10": 10.7, "HSE06-D3(BJ)": 10.6, "rev-vdW-DF2": 10.2, "RPBE": null}, "spread_in_decades": 0.5}, {"celsius": 500, "log10_per_second": {"r²SCAN+rVV10": 10.8, "HSE06-D3(BJ)": 10.7, "rev-vdW-DF2": 10.4, "RPBE": null}, "spread_in_decades": 0.4}]}, {"of": "Backwards from the path's end over the saddle.", "rates": [{"celsius": 300, "log10_per_second": {"r²SCAN+rVV10": -5.6, "HSE06-D3(BJ)": -5.6, "rev-vdW-DF2": -4.3, "RPBE": -4.3}, "spread_in_decades": 1.3}, {"celsius": 400, "log10_per_second": {"r²SCAN+rVV10": -2.9, "HSE06-D3(BJ)": -2.8, "rev-vdW-DF2": -1.7, "RPBE": -1.7}, "spread_in_decades": 1.2}, {"celsius": 500, "log10_per_second": {"r²SCAN+rVV10": -0.8, "HSE06-D3(BJ)": -0.8, "rev-vdW-DF2": 0.2, "RPBE": 0.2}, "spread_in_decades": 1.0}]}]}, "notes": ["Where two minima follow each other on the path, the saddle between them wasn't located. They can differ in conformation or in bonding.", "HSE06-D3(BJ)'s values are less sure, since the program warned of the surface before the step, intermediate 1, the saddle and the path's end (dispersion reference change)."], "states": {"about": "All of these are r²SCAN+rVV10's, unless a key names another method. An atom's number is its place in the cell, and a bonded neighbour is any atom within about 1.3 times the sum of the covalent radii, which at a saddle can be a mere contact. Energies count from the surface before the step, with any arriving gas far away. An imaginary wavenumber is from DFT's curvature along a direction that the optimiser's model gave, so its size is a lower limit. Stiff vibrations are the harmonic ones above 1300 cm⁻¹, of the atoms around the reacting bonds alone. Bader's charges are left out where their basins were doubtful, and on a slab with covalent bonds between like atoms, where their signs can mislead. Löwdin's are on another scale, and are too positive by the electrons that their orbitals miss, as their mean shows. A slab's gap and edges are those of the whole thin slab at its k-points, surface states and underside included, so they aren't the material's own. Those points omit Γ, so they can overstate even the slab's gap, and serve only to compare states. Where a molecule has no bound empty level, its LUMO is a state of its box. The dipole is the whole cell's, and is positive where its positive end is on top.", "in_order": [{"state": "the surface before the step", "is": "a minimum", "bonded_neighbours_Å": {"Si11": "Si12 2.34, Ge23 2.35, Ge27 2.37", "Si12": "Si11 2.34, Ge24 2.41, Ge28 2.41"}, "loewdin_charges_e": {"Si11": 0.27, "Si12": -0.07, "mean of all atoms": 0.03}, "gap_eV": {"r²SCAN+rVV10": 0.79, "HSE06-D3(BJ)": 1.17}, "band_edges_from_the_vacuum_eV": {"r²SCAN+rVV10": {"highest_filled": -5.14, "lowest_empty": -4.35}, "HSE06-D3(BJ)": {"highest_filled": -5.27, "lowest_empty": -4.1}}, "dipole_e_Å": -0.18}, {"state": "the arriving gas", "is": "a molecule of SiH₂Cl₂", "lengths_Å": {"Si145–H148": 1.47}, "stiff_vibrations_per_cm": [2268, 2280], "bonded_neighbours_Å": {"Si145": "H148 1.47, H149 1.47, Cl146 2.04, Cl147 2.04", "H148": "Si145 1.47"}, "loewdin_charges_e": {"Si145": 0.97, "H148": -0.08, "mean of all atoms": 0.07}, "homo_lumo_gap_eV": {"r²SCAN+rVV10": 7.38, "HSE06-D3(BJ)": 8.03}}, {"state": "the path's start", "is": "a minimum", "energy_eV": -0.37, "lengths_Å": {"Si145–Si12": 4.54, "H148–Si11": 1.97, "Si145–H148": 1.52}}, {"state": "intermediate 1", "is": "a minimum", "energy_eV": -0.38, "lengths_Å": {"Si145–Si12": 3.73, "H148–Si11": 1.87, "Si145–H148": 1.53}, "stiff_vibrations_per_cm": [1873, 2301], "bonded_neighbours_Å": {"Si11": "H148 1.87, Ge23 2.37, Ge27 2.38, Si12 2.38", "Si12": "Si11 2.38, Ge24 2.42, Ge28 2.42", "Si145": "H149 1.47, H148 1.53, Cl147 2.02, Cl146 2.03", "H148": "Si145 1.53, Si11 1.87"}, "loewdin_charges_e": {"Si11": 0.26, "Si12": -0.12, "Si145": 0.99, "H148": -0.11, "mean of all atoms": 0.03}, "gap_eV": {"r²SCAN+rVV10": 0.81, "HSE06-D3(BJ)": 1.19}, "dipole_e_Å": 0.0}, {"state": "the saddle", "is": "a saddle", "energy_eV": -0.2, "lengths_Å": {"Si145–Si12": 2.8, "H148–Si11": 1.66, "Si145–H148": 1.63}, "angles_deg": {"H148–Si145–Si12": 83, "Si145–H148–Si11": 116}, "imaginary_wavenumber_per_cm": 78, "stiff_vibrations_per_cm": [1596, 2257], "bonded_neighbours_Å": {"Si11": "H148 1.66, Ge23 2.38, Ge27 2.39, Si12 2.38, Si145 2.78", "Si12": "Si11 2.38, Si145 2.80, Ge24 2.39, Ge28 2.39", "Si145": "H149 1.47, H148 1.63, Cl147 2.04, Cl146 2.08, Si11 2.78, Si12 2.80", "H148": "Si145 1.63, Si11 1.66"}, "loewdin_charges_e": {"Si11": 0.26, "Si12": -0.12, "Si145": 0.93, "H148": -0.06, "mean of all atoms": 0.03}, "gap_eV": {"r²SCAN+rVV10": 0.83, "HSE06-D3(BJ)": 1.21}, "dipole_e_Å": -0.25}, {"state": "the path's end", "is": "a minimum", "energy_eV": -2.33, "lengths_Å": {"Si145–Si12": 2.32, "H148–Si11": 1.49, "Si145–H148": 4.03}, "stiff_vibrations_per_cm": [2163, 2195], "bonded_neighbours_Å": {"Si11": "H148 1.49, Ge23 2.39, Ge27 2.39, Si12 2.39", "Si12": "Si145 2.32, Si11 2.39, Ge28 2.37, Ge24 2.37", "Si145": "H149 1.48, Cl146 2.06, Cl147 2.06, Si12 2.32", "H148": "Si11 1.49"}, "loewdin_charges_e": {"Si11": 0.2, "Si12": 0.05, "Si145": 0.81, "H148": -0.04, "mean of all atoms": 0.03}, "gap_eV": {"r²SCAN+rVV10": 0.82, "HSE06-D3(BJ)": 1.2}, "dipole_e_Å": -0.3}]}, "structures": {"about": "Positions in Å of the reacting groups and the atoms that hold them, with the vacuum along +z. The slab is periodic in its plane, so two bonded atoms may be printed a cell apart. The minima and saddles are r²SCAN+rVV10's.", "the path's start": "Si11 8.68 7.73 15.07; Si12 10.94 7.75 15.81; Ge23 7.79 5.67 14.32; Ge24 11.49 5.94 14.31; Ge27 7.82 9.75 14.18; Ge28 11.43 9.49 14.20; Si145 7.04 7.92 18.13; Cl146 5.80 9.53 18.18; Cl147 6.01 6.18 18.19; H148 7.76 7.95 16.80; H149 8.01 7.98 19.24", "the saddle": "Si11 8.61 7.73 15.12; Si12 10.93 7.74 15.68; Ge23 7.80 5.64 14.31; Ge24 11.49 5.89 14.28; Ge27 7.82 9.77 14.18; Ge28 11.43 9.54 14.17; Si145 9.15 7.97 17.84; Cl146 7.54 8.33 19.11; Cl147 9.86 6.18 18.50; H148 8.03 7.80 16.67; H149 9.92 9.22 17.99", "the path's end": "Si11 8.38 7.74 15.45; Si12 10.77 7.72 15.41; Ge23 7.81 5.71 14.32; Ge24 11.49 5.81 14.20; Ge27 7.83 9.71 14.21; Ge28 11.43 9.59 14.12; Si145 11.90 7.77 17.43; Cl146 11.42 9.50 18.45; Cl147 11.37 6.13 18.55; H148 7.90 7.78 16.86; H149 13.37 7.74 17.29"}, "notes_on_the_results": {"doubts": ["The program warned of the lowest product in HSE06-D3(BJ) (dispersion reference change)."]}, "run_times": ["relaxations with the learned potential PET-MAD and D3(BJ) (144 atoms): 44 s on 8 vCPUs (AMD EPYC).", "r²SCAN+rVV10 relaxation in our DFT code, with the learned potential PET-MAD choosing the steps, 9 runs (144 to 149 atoms): 71 to 370 s each on 16 vCPUs (AMD EPYC, Intel Xeon).", "r²SCAN+rVV10 single point in our DFT code, with a search for lower electronic states, 13 runs (144 to 149 atoms): 155 to 490 s each on 16 vCPUs (AMD EPYC, AMD EPYC 9755, Intel Xeon).", "search for the step's paths with the learned potential PET-MAD and D3(BJ), 2 runs (149 to 163 atoms): 3,987 to 4,931 s each on 16 vCPUs (AMD EPYC).", "r²SCAN+rVV10 relaxation of a molecule in our DFT code, with the learned potential PET-MAD choosing the steps (5 atoms): 17 s on 8 vCPUs (AMD EPYC).", "r²SCAN+rVV10 single point of a molecule in our DFT code, with a search for lower electronic states (5 atoms): 21 s on 8 vCPUs (AMD EPYC).", "r²SCAN+rVV10 search for saddles and their ends in our DFT code, with the learned potential PET-MAD choosing the steps (149 atoms): 3,388 s on 16 vCPUs (AMD EPYC).", "search for the lowest product with the learned potential PET-MAD and D3(BJ) (149 atoms): 332 s on 16 vCPUs (AMD EPYC).", "rev-vdW-DF2 single point in our DFT code, with a search for lower electronic states, 2 runs (144 to 149 atoms): 161 to 285 s each on 16 vCPUs (AMD EPYC, AMD EPYC 9755).", "RPBE single point in our DFT code, with a search for lower electronic states, 2 runs (144 to 149 atoms): 210 to 263 s each on 16 vCPUs (AMD EPYC, AMD EPYC 9755).", "HSE06-D3(BJ) single point in our DFT code, with a search for lower electronic states (149 atoms): 37 s on one H100.", "rev-vdW-DF2 single point of a molecule in our DFT code, with a search for lower electronic states (5 atoms): 11 s on 8 vCPUs (AMD EPYC).", "RPBE single point of a molecule in our DFT code, with a search for lower electronic states (5 atoms): 7 s on 8 vCPUs (AMD EPYC).", "HSE06-D3(BJ) single point of a molecule in our DFT code, with a search for lower electronic states (5 atoms): 16 s on 8 vCPUs (AMD EPYC).", "HSE06-D3(BJ) single point in our DFT code, with a search for lower electronic states (144 atoms): 29 s on one H200.", "rev-vdW-DF2 single points on 3 structures in our DFT code, with a search for lower electronic states (149 atoms): 783 s on 16 vCPUs (Intel Xeon).", "RPBE single points on 3 structures in our DFT code, with a search for lower electronic states (149 atoms): 501 s on 16 vCPUs (AMD EPYC).", "HSE06-D3(BJ) single points on 3 structures in our DFT code, with a search for lower electronic states (149 atoms): 93 s on one H200.", "r²SCAN+rVV10 force constants by finite differences in our DFT code, 4 runs (144 to 149 atoms): 1,133 to 2,089 s each on 16 vCPUs (AMD EPYC).", "r²SCAN+rVV10 force constants by finite differences in our DFT code (5 atoms): 58 s on 8 vCPUs (AMD EPYC)."]}